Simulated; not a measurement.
{"formula": "AlP", "crystal": "AlP", "space_group": "F-43m", "property": "how much a point defect lowers the lattice thermal conductivity", "of": {"defect": "La on Al's site", "site": "4a (0, 0, 0)", "charge": 0, "unpaired_electrons": 0, "guest's_distance_from_that_site_in_r²SCAN_Å": 0.0, "masses_amu": {"La": 138.9, "Al": 27.0}, "1e20_per_cm3_as_percent_of_the_atoms": 0.2}, "series": ["Defects on Al's site in AlP, at a charge of 0, as scatterers of heat", "La on Al's site in AlP, at each charge, as a scatterer of heat", "La on Al's site in different crystals, at a charge of 0, as a scatterer of heat"], "method": {"programs": "VASP 6.6.1 for the forces, phono3py 4.13 for three-phonon scattering and the Boltzmann equation, FourPhonon 1.3 for four-phonon scattering, and our own scripts for the sum over the three lowest branches, isotope scattering (by Tamura's formula), relaxations, force constants and T-matrix", "steps": ["The defect's spin and starting structure were taken from a separate search of ours in VASP, among several structures.", "It was relaxed in r²SCAN in supercells of 64 and 216 sites, and from r²SCAN's structure in HSE06 and in PBEsol in 64, each at that method's own lattice constants. Since one k-point can distort a defect in the small supercell, r²SCAN relaxed it there with 4 symmetric ones, and the force that one alone then leaves was taken out of the other two methods' relaxations. Its distances and stretching constants are given for the large supercell in r²SCAN, and for the small one in the other two.", "In each of those, force constants were calculated for the guest and its first neighbours, and for any far-moved or spin-bearing atoms and their neighbours, by moves of ±0.02 Å, with symmetry used for equivalent atoms. HSE06 and PBEsol take the change from the small supercell to the large one from r²SCAN. Further out, to about 11 Å, the change in the force constants comes from the defect's strain and the pure crystal's third-order constants.", "Each phonon's rate of scattering is the T-matrix's, which holds to all orders for one defect in an endless crystal (after Mingo and others, 2010). It's averaged over the defect's orientations, multiplied by the concentration, and added to the phonon's other rates. A rate that is given for a frequency is a weighted mean over the phonons within about 12% of it, each scaled to it as the fourth power (or within about 20% and as the square, for the pure crystal's). So near a sharp resonance it can be far from the rate at that very frequency. Mass and bonds interfere, so their separate parts don't add up to the whole. A resonance here is a frequency at which one scattering channel's phase shift rises through an odd multiple of π/2, where that channel scatters as strongly as it can. It may be sharp or very broad, and is counted only if the shift goes on by at least 0.1π before it falls back. The shifts are found with the crystal's spectrum smoothed over about 0.2% of its highest frequency, so a resonance that needs a sharper feature of that spectrum, such as a flat band's edge, isn't counted. In 200 tests on coarser grids of frequencies and wavevectors, 96% gave the same result within 3%. In the others the lowest resonance moved by up to 60%, or was found on only one grid.", "The pure crystal was relaxed in each method, at 0 K and with no thermal expansion. HSE06's was relaxed in r²SCAN with the hybrid's change in the forces and stress added, as found in a supercell of 64 atoms.", "Its harmonic force constants come from moving each atom by ±0.02 Å, in r²SCAN in a supercell of 216 atoms. HSE06's and PBEsol's are those, plus the method's own difference from r²SCAN in 64 atoms. Each supercell has one k-point, away from Γ, and a cutoff of 420 eV. The dipoles' long-range part has VASP's Born charges in PBEsol, and the electronic permittivity in r²SCAN from our DFT code. It's multiplied by 1.00 in HSE06 and 0.90 in PBEsol, as fitted to their distant force constants.", "Its third- and fourth-order constants were fitted to the forces in small, randomly shaken supercells, in r²SCAN and in PBEsol. HSE06 has no fit of its own. It takes r²SCAN's, with the third order multiplied by 1.00, the ratio of the two methods' cubic forces in one shaken supercell.", "The conductivity is the lattice's alone, with three-phonon, four-phonon and natural isotope scattering, and is a mean over directions unless one is named. Relaxation times were summed over a mesh of 29,791 wavevectors, except in the three lowest branches, which our own script summed over 6,000 distinct ones that crowd towards Γ. There the three- and four-phonon rates are interpolated, with the three-phonon ones near Γ calculated on meshes two and four times as fine. For longer waves than were calculated, both are taken to fall as the square of the frequency. What the full solution of the Boltzmann equation adds to the relaxation times' result was taken from a mesh of 9,261 wavevectors, and the tunnelling between branches was added."], "known_error": "This method missed our pass mark against measurements at 300 K. For 11 impurities that give few free carriers, r²SCAN's added thermal resistivity is typically off by a factor of 1.6, either way, where the mark was 1.5. The worst three are off by 2.5 to 3, and the conductivity itself typically by 22%. Of 21 pairs of their samples that differ clearly, 15 are in the right order. A twelfth impurity gave no result. The change in the force constants is cut off beyond the nearest atoms, in every method alike. Against r²SCAN's own forces for a frozen sound wave, on ten dopants, that put the bonds' part of the scattering off by about 10% in the middle of the acoustic band, and by a typical factor of 1.5 (2.7 at worst) at the lowest frequencies tested, either way. Against published calculations of 12 defects, r²SCAN's added resistivity is within 40% for nine. For three shallow dopants it's about two to four times smaller than theirs, which we haven't explained."}, "results": {"r²SCAN": {"mean_conductivity_at_300_K_W_per_m_K": {"pure": 107, "1e17 per cm³": 107, "1e18 per cm³": 102, "1e19 per cm³": 83.1, "1e20 per cm³": 39.1, "1e21 per cm³": 11.0}, "defects_per_cm3_that_lower_it_by": {"a tenth": 2.9e+18, "half": 4.8e+19}, "with_1e20_defects_per_cm3": {"fall_at_300_K_percent": 64, "added_thermal_resistivity_at_300_K_m_K_per_kW": 16, "conductivity_at_300_K_with_part_of_the_scattering_W_per_m_K": {"the change of mass alone": 45.3, "the change of the bonds alone": 43.5}, "other_conductivities_W_per_m_K": {"at 200 K": {"pure": 195, "with_defects": 49.8}, "at 400 K": {"pure": 73.8, "with_defects": 32.5}, "at 600 K": {"pure": 44.3, "with_defects": 24.2}, "with boundaries that limit free paths to 20 nm, at 300 K": {"pure": 14.5, "with_defects": 10.9}, "with boundaries that limit free paths to 100 nm, at 300 K": {"pure": 37.5, "with_defects": 21.0}, "with boundaries that limit free paths to 1000 nm, at 300 K": {"pure": 76.3, "with_defects": 29.8}}, "below_which_half_of_the_heat_is_carried_by_relaxation_times_at_300_K": {"frequency_THz": {"pure": 3.4}, "free_path_nm": {"pure": 190}}, "mean_scattering_rates_of_phonons_at_300_K_per_ns": {"1 THz": {"by_the_defects": 14, "by_their_mass_alone": 0.75, "by_their_bonds_alone": 1.9, "in_the_pure_crystal": 2.7}, "1.5 THz": {"by_the_defects": 160, "by_their_mass_alone": 6.3, "by_their_bonds_alone": 26, "in_the_pure_crystal": 5.5}, "2 THz": {"by_the_defects": 38, "by_their_mass_alone": 53, "by_their_bonds_alone": 610, "in_the_pure_crystal": 6.9}, "3 THz": {"by_the_defects": 73, "by_their_mass_alone": 180, "by_their_bonds_alone": 90, "in_the_pure_crystal": 25}, "4 THz": {"by_the_defects": 100, "by_their_mass_alone": 71, "by_their_bonds_alone": 100, "in_the_pure_crystal": 40}, "6 THz": {"by_the_defects": 89, "by_their_mass_alone": 61, "by_their_bonds_alone": 65, "in_the_pure_crystal": 56}}}, "lowest_resonance": {"frequency_THz": 1.3}, "the_guest's_neighbours": [{"to": "4 P", "distance_Å": 2.76, "stretching_constant_eV_per_Å2": 6.9}], "Al's_neighbours_in_the_pure_crystal": [{"to": "4 P", "distance_Å": 2.37, "stretching_constant_eV_per_Å2": 6.3}], "principal_stiffnesses_against_moving_that_atom_alone_eV_per_Å2": {"La": [9.7, 9.7, 9.7], "Al in the pure crystal": [11.3, 11.3, 11.3]}}, "HSE06": {"mean_conductivity_at_300_K_W_per_m_K": {"pure": 107, "1e17 per cm³": 106, "1e18 per cm³": 102, "1e19 per cm³": 82.7, "1e20 per cm³": 39.6, "1e21 per cm³": 11.4}, "defects_per_cm3_that_lower_it_by": {"a tenth": 2.8e+18, "half": 4.9e+19}, "with_1e20_defects_per_cm3": {"fall_at_300_K_percent": 63, "added_thermal_resistivity_at_300_K_m_K_per_kW": 16, "conductivity_at_300_K_with_part_of_the_scattering_W_per_m_K": {"the change of mass alone": 45.3, "the change of the bonds alone": 44.5}, "other_conductivities_W_per_m_K": {"at 200 K": {"pure": 194, "with_defects": 50.7}, "at 400 K": {"pure": 73.2, "with_defects": 32.7}, "at 600 K": {"pure": 44.3, "with_defects": 24.3}, "with boundaries that limit free paths to 20 nm, at 300 K": {"pure": 14.3, "with_defects": 10.8}, "with boundaries that limit free paths to 100 nm, at 300 K": {"pure": 36.7, "with_defects": 20.8}, "with boundaries that limit free paths to 1000 nm, at 300 K": {"pure": 75.0, "with_defects": 29.8}}, "below_which_half_of_the_heat_is_carried_by_relaxation_times_at_300_K": {"frequency_THz": {"pure": 3.2}, "free_path_nm": {"pure": 220}}, "mean_scattering_rates_of_phonons_at_300_K_per_ns": {"1 THz": {"by_the_defects": 11, "by_their_mass_alone": 0.76, "by_their_bonds_alone": 1.6, "in_the_pure_crystal": 2.7}, "1.5 THz": {"by_the_defects": 240, "by_their_mass_alone": 6.5, "by_their_bonds_alone": 19, "in_the_pure_crystal": 5.5}, "2 THz": {"by_the_defects": 39, "by_their_mass_alone": 58, "by_their_bonds_alone": 500, "in_the_pure_crystal": 6.8}, "3 THz": {"by_the_defects": 75, "by_their_mass_alone": 160, "by_their_bonds_alone": 90, "in_the_pure_crystal": 24}, "4 THz": {"by_the_defects": 96, "by_their_mass_alone": 68, "by_their_bonds_alone": 100, "in_the_pure_crystal": 42}, "6 THz": {"by_the_defects": 86, "by_their_mass_alone": 59, "by_their_bonds_alone": 63, "in_the_pure_crystal": 55}}}, "lowest_resonance": {"frequency_THz": 1.3}, "the_guest's_neighbours": [{"to": "4 P", "distance_Å": 2.75, "stretching_constant_eV_per_Å2": 7.3}], "Al's_neighbours_in_the_pure_crystal": [{"to": "4 P", "distance_Å": 2.37, "stretching_constant_eV_per_Å2": 6.5}], "principal_stiffnesses_against_moving_that_atom_alone_eV_per_Å2": {"La": [9.9, 9.9, 9.9], "Al in the pure crystal": [11.4, 11.4, 11.4]}}, "PBEsol": {"mean_conductivity_at_300_K_W_per_m_K": {"pure": 84.3, "1e17 per cm³": 83.6, "1e18 per cm³": 80.4, "1e19 per cm³": 66.0, "1e20 per cm³": 33.0, "1e21 per cm³": 10.0}, "defects_per_cm3_that_lower_it_by": {"a tenth": 3e+18, "half": 5.4e+19}, "with_1e20_defects_per_cm3": {"fall_at_300_K_percent": 61, "added_thermal_resistivity_at_300_K_m_K_per_kW": 18, "conductivity_at_300_K_with_part_of_the_scattering_W_per_m_K": {"the change of mass alone": 38.6, "the change of the bonds alone": 35.8}, "other_conductivities_W_per_m_K": {"at 200 K": {"pure": 153, "with_defects": 43.0}, "at 400 K": {"pure": 57.6, "with_defects": 26.9}, "at 600 K": {"pure": 34.6, "with_defects": 19.6}, "with boundaries that limit free paths to 20 nm, at 300 K": {"pure": 12.0, "with_defects": 9.36}, "with boundaries that limit free paths to 100 nm, at 300 K": {"pure": 28.6, "with_defects": 17.5}, "with boundaries that limit free paths to 1000 nm, at 300 K": {"pure": 57.2, "with_defects": 24.9}}, "below_which_half_of_the_heat_is_carried_by_relaxation_times_at_300_K": {"frequency_THz": {"pure": 2.6}, "free_path_nm": {"pure": 310}}, "mean_scattering_rates_of_phonons_at_300_K_per_ns": {"1 THz": {"by_the_defects": 250, "by_their_mass_alone": 1.0, "by_their_bonds_alone": 3.9, "in_the_pure_crystal": 3.0}, "1.5 THz": {"by_the_defects": 37, "by_their_mass_alone": 9.8, "by_their_bonds_alone": 180, "in_the_pure_crystal": 6.0}, "2 THz": {"by_the_defects": 31, "by_their_mass_alone": 120, "by_their_bonds_alone": 170, "in_the_pure_crystal": 7.8}, "3 THz": {"by_the_defects": 100, "by_their_mass_alone": 88, "by_their_bonds_alone": 100, "in_the_pure_crystal": 37}, "4 THz": {"by_the_defects": 81, "by_their_mass_alone": 48, "by_their_bonds_alone": 79, "in_the_pure_crystal": 71}, "6 THz": {"by_the_defects": 64, "by_their_mass_alone": 42, "by_their_bonds_alone": 53, "in_the_pure_crystal": 87}}}, "lowest_resonance": {"frequency_THz": 1.1}, "the_guest's_neighbours": [{"to": "4 P", "distance_Å": 2.74, "stretching_constant_eV_per_Å2": 6.9}], "Al's_neighbours_in_the_pure_crystal": [{"to": "4 P", "distance_Å": 2.37, "stretching_constant_eV_per_Å2": 6.3}], "principal_stiffnesses_against_moving_that_atom_alone_eV_per_Å2": {"La": [9.3, 9.3, 9.3], "Al in the pure crystal": [10.8, 10.8, 10.8]}}}, "agreement": "At 300 K, 1e20 of these defects per cm³ lower the mean conductivity by 64% in r²SCAN, 63% in HSE06 and 61% in PBEsol. So the methods agree closely on the added resistivity, whose largest value is 1.16 times the smallest. Beside that of the Al that it replaces, the guest's mean stiffness is 14% lower in r²SCAN, 13% lower in HSE06 and 14% lower in PBEsol. In every method the changes of mass and of the bonds scatter about equally. The lowest resonance is at 1.3 THz in r²SCAN, 1.3 THz in HSE06 and 1.1 THz in PBEsol.", "structure": {"host": {"cell_in_Å": {"r²SCAN": {"a": 5.473}, "HSE06": {"a": 5.47}, "PBEsol": {"a": 5.471}}, "sites_in_r²SCAN": [["Al", "4a", 0.0, 0.0, 0.0], ["P", "4c", 0.25, 0.25, 0.25]], "starting_structure": "a measured one from the Crystallography Open Database"}, "the_guest's_place_in_r²SCAN_as_fractions_of_the_cell": [0.0, 0.0, 0.0], "nearby_atoms_in_r²SCAN_in_Å_from_the_guest_with_x_along_a_and_y_in_the_plane_of_a_and_b": [["La", 0.0, 0.0, 0.0], ["P", 1.59, 1.59, 1.59], ["P", -1.59, -1.59, 1.59], ["P", -1.59, 1.59, -1.59], ["P", 1.59, -1.59, -1.59], ["Al", 2.81, 2.81, 0.01], ["Al", -2.81, -2.81, 0.01], ["Al", -2.81, 0.01, -2.81], ["Al", -0.01, 2.81, -2.81], ["Al", 2.81, 0.01, 2.81], ["Al", -0.01, -2.81, 2.81], ["Al", 2.81, -2.81, -0.01], ["Al", 0.01, -2.81, -2.81], ["Al", 2.81, -0.01, -2.81], ["Al", -2.81, 2.81, -0.01], ["Al", -2.81, -0.01, 2.81], ["Al", 0.01, 2.81, 2.81]]}, "notes": {"on all the methods": ["These values are for this defect alone, spread at random, with no clusters or precipitates. The higher concentrations may be far more than the crystal can dissolve.", "Spin–orbit coupling is left out.", "In r²SCAN, the added resistivity at 1e20 per cm³ changes by under 0.1% without the finest mesh of wavevectors, by relaxation times.", "In the small supercell, one k-point leaves a force of up to 0.17 eV/Å in r²SCAN on the structure that was relaxed with several. So the defect feels its periodic images strongly there, and the other methods' differences from r²SCAN are less sure.", "The pure crystal's own force constants and scattering rates were calculated once beforehand, in 86 core-hours, which the runs below leave out."], "on r²SCAN": ["Left free, it lost some of the symmetry of r²SCAN's structure in the small supercell, but gained under 1 meV by that. The single k-point lacks that symmetry too and is the likely cause, so it was relaxed again with the symmetry held, and that is the structure used."], "on PBEsol": ["Left free, it lost some of the symmetry of r²SCAN's structure in the small supercell, but gained under 1 meV by that. The single k-point lacks that symmetry too and is the likely cause, so it was relaxed again with the symmetry held, and that is the structure used."]}, "run_times": ["r²SCAN relaxation in VASP, 3 runs (64 to 216 atoms): 711 to 987 s each on 32 vCPUs (AMD EPYC, Intel Xeon).", "r²SCAN relaxation in VASP (64 atoms): 86 s on 16 vCPUs (AMD EPYC).", "r²SCAN force constants in VASP (64 atoms): 726 s on 16 vCPUs (AMD EPYC).", "the change in the force constants, and the supercell's stability, 4 runs: 2 s each on 4 vCPUs (AMD EPYC, Intel Xeon).", "r²SCAN force constants in VASP, 3 runs (216 atoms): 918 to 1,489 s each on 32 vCPUs (AMD EPYC, Intel Xeon).", "the T-matrix, and the Boltzmann equation in phono3py, 3 runs: 416 to 483 s each on 16 vCPUs (AMD EPYC).", "the scattering's phase shifts, for any resonances, 3 runs: 64 to 85 s each on 16 vCPUs (AMD EPYC, Intel Xeon).", "HSE06 relaxation in VASP (64 atoms): 361 s on 16 vCPUs (AMD EPYC).", "HSE06 force constants in VASP (64 atoms): 2,074 s on 16 vCPUs (Intel Xeon).", "PBEsol relaxation in VASP, 2 runs (64 atoms): 41 to 67 s each on 16 vCPUs (AMD EPYC, Intel Xeon).", "PBEsol force constants in VASP (64 atoms): 232 s on 16 vCPUs (Intel Xeon)."]}